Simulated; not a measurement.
{"formula": "Al3O3N", "space_group": "Pnma", "property": "infrared spectrum", "method": {"name": "r²SCAN, from the harmonic vibrations at Γ and the Born charges", "program": "dft", "known_error": "In our tests of r²SCAN on 200 measured infrared and Raman lines of 41 crystals, half of the frequencies were within 1.6% and nine in ten within 7%, soft ones worst, but no intensity was compared with a measurement."}, "notes": ["By symmetry, the optical modes are 11Ag + 7B1g + 11B2g + 7B3g, seen in Raman spectra alone; 13B1u + 9B2u + 13B3u, seen in infrared spectra alone; and 10Au, seen in neither.", "Only a few kinds of bond are examined in naming a mode's motion, so it may also stretch others.", "The lines are at their harmonic, transverse frequencies. Stability away from Γ wasn't calculated. Intensities are areas, averaged over directions and for a mole of the formula as it's written. A relative one has the largest as 100, and is null where symmetry forbids the line. Brackets give the direction of the field that is absorbed. Only the main shares of the kinetic energy are given.", "The remaining notes are on the crystal's structure and ground state.", "The gap in r²SCAN is typically 20 to 30% too narrow, by our tests."], "structure": {"cell": {"a": 5.66, "b": 5.613, "c": 7.995}, "sites": [["Al", "4a", 0, 0, 0], ["Al", "4c", 0.007, 0.25, 0.3822], ["Al", "4c", 0.2499, 0.25, 0.7429], ["O", "4c", 0.2405, 0.25, 0.9876], ["O", "8d", 0.0017, 0.0134, 0.7539], ["N", "4c", 0.2729, 0.25, 0.5083]], "relaxed_in": "r²SCAN", "starting_structure": "a calculated one from the Alexandria database"}, "values": {"infrared_active_lines": 35, "strongest_line_cm-1": 458, "its_intensity_km_per_mol": 1025, "total_intensity_km_per_mol": 6280, "highest_polar_longitudinal_frequency_cm-1": 994, "lines": [{"frequency_cm-1": 228, "symmetry": "Au", "relative_intensity": null, "raman_active": false, "kinetic_energy": "Al 75%, O 15%"}, {"frequency_cm-1": 237, "symmetry": "Ag", "relative_intensity": null, "raman_active": true, "kinetic_energy": "Al 74%, O 24%"}, {"frequency_cm-1": 243, "symmetry": "B2u (∥ b)", "relative_intensity": 0, "raman_active": false, "kinetic_energy": "Al 94%"}, {"frequency_cm-1": 248, "symmetry": "B1u (∥ c)", "relative_intensity": 0, "raman_active": false, "kinetic_energy": "Al 70%, O 15%"}, {"frequency_cm-1": 248, "symmetry": "B1g", "relative_intensity": null, "raman_active": true, "kinetic_energy": "Al 71%, O 29%"}, {"frequency_cm-1": 255, "symmetry": "Au", "relative_intensity": null, "raman_active": false, "kinetic_energy": "Al 84%"}, {"frequency_cm-1": 265, "symmetry": "B3u (∥ a)", "relative_intensity": 0, "raman_active": false, "kinetic_energy": "Al 86%"}, {"frequency_cm-1": 310, "symmetry": "Au", "relative_intensity": null, "raman_active": false, "kinetic_energy": "Al 69%, O 29%"}, {"frequency_cm-1": 312, "symmetry": "B3g", "relative_intensity": null, "raman_active": true, "kinetic_energy": "Al 87%"}, {"frequency_cm-1": 322, "symmetry": "B2u (∥ b)", "relative_intensity": 2, "raman_active": false, "kinetic_energy": "Al 88%"}, {"frequency_cm-1": 325, "symmetry": "Ag", "relative_intensity": null, "raman_active": true, "kinetic_energy": "Al 63%, O 24%"}, {"frequency_cm-1": 335, "symmetry": "B2g", "relative_intensity": null, "raman_active": true, "kinetic_energy": "Al 48%, O 37%"}, {"frequency_cm-1": 337, "symmetry": "B3u (∥ a)", "relative_intensity": 0, "raman_active": false, "kinetic_energy": "Al 87%"}, {"frequency_cm-1": 338, "symmetry": "Ag", "relative_intensity": null, "raman_active": true, "kinetic_energy": "Al 61%, O 35%"}, {"frequency_cm-1": 341, "symmetry": "B1u (∥ c)", "relative_intensity": 0, "raman_active": false, "kinetic_energy": "Al 85%"}, {"frequency_cm-1": 342, "symmetry": "B2u (∥ b)", "relative_intensity": 16, "raman_active": false, "kinetic_energy": "Al 66%, O 23%"}, {"frequency_cm-1": 344, "symmetry": "B3g", "relative_intensity": null, "raman_active": true, "kinetic_energy": "Al 60%, O 38%"}, {"frequency_cm-1": 348, "symmetry": "B2g", "relative_intensity": null, "raman_active": true, "kinetic_energy": "Al 75%, O 15%"}, {"frequency_cm-1": 353, "symmetry": "B3u (∥ a)", "relative_intensity": 2, "raman_active": false, "kinetic_energy": "Al 64%, O 35%"}, {"frequency_cm-1": 368, "symmetry": "B3u (∥ a)", "relative_intensity": 2, "raman_active": false, "kinetic_energy": "Al 80%"}, {"frequency_cm-1": 371, "symmetry": "B1u (∥ c)", "relative_intensity": 10, "raman_active": false, "kinetic_energy": "Al 88%", "motion": "stretches Al–O"}, {"frequency_cm-1": 373, "symmetry": "B2g", "relative_intensity": null, "raman_active": true, "kinetic_energy": "O 50%, Al 39%"}, {"frequency_cm-1": 375, "symmetry": "Au", "relative_intensity": null, "raman_active": false, "kinetic_energy": "Al 92%", "motion": "stretches Al–O"}, {"frequency_cm-1": 382, "symmetry": "B2g", "relative_intensity": null, "raman_active": true, "kinetic_energy": "O 63%, Al 37%"}, {"frequency_cm-1": 382, "symmetry": "B1g", "relative_intensity": null, "raman_active": true, "kinetic_energy": "O 96%"}, {"frequency_cm-1": 384, "symmetry": "B3g", "relative_intensity": null, "raman_active": true, "kinetic_energy": "O 95%"}, {"frequency_cm-1": 385, "symmetry": "Ag", "relative_intensity": null, "raman_active": true, "kinetic_energy": "O 43%, Al 35%, N 21%"}, {"frequency_cm-1": 387, "symmetry": "Au", "relative_intensity": null, "raman_active": false, "kinetic_energy": "Al 77%, O 19%"}, {"frequency_cm-1": 403, "symmetry": "Ag", "relative_intensity": null, "raman_active": true, "kinetic_energy": "O 76%, Al 22%"}, {"frequency_cm-1": 404, "symmetry": "B2u (∥ b)", "relative_intensity": 5, "raman_active": false, "kinetic_energy": "O 82%, Al 17%"}, {"frequency_cm-1": 405, "symmetry": "B1g", "relative_intensity": null, "raman_active": true, "kinetic_energy": "O 84%"}, {"frequency_cm-1": 411, "symmetry": "B3g", "relative_intensity": null, "raman_active": true, "kinetic_energy": "O 62%, N 26%"}, {"frequency_cm-1": 435, "symmetry": "B1u (∥ c)", "relative_intensity": 68, "raman_active": false, "kinetic_energy": "O 67%, Al 33%", "motion": "stretches Al–O"}, {"frequency_cm-1": 439, "symmetry": "Au", "relative_intensity": null, "raman_active": false, "kinetic_energy": "O 81%, Al 19%", "motion": "stretches Al–O"}, {"frequency_cm-1": 452, "symmetry": "Ag", "relative_intensity": null, "raman_active": true, "kinetic_energy": "O 67%, Al 30%", "motion": "stretches Al–O"}, {"frequency_cm-1": 452, "symmetry": "B2u (∥ b)", "relative_intensity": 30, "raman_active": false, "kinetic_energy": "O 86%", "motion": "stretches Al–O"}, {"frequency_cm-1": 458, "symmetry": "B3u (∥ a)", "relative_intensity": 100, "raman_active": false, "kinetic_energy": "O 67%, Al 33%", "motion": "stretches Al–O"}, {"frequency_cm-1": 464, "symmetry": "B1g", "relative_intensity": null, "raman_active": true, "kinetic_energy": "O 83%, Al 16%"}, {"frequency_cm-1": 468, "symmetry": "B1u (∥ c)", "relative_intensity": 11, "raman_active": false, "kinetic_energy": "O 52%, Al 45%"}, {"frequency_cm-1": 471, "symmetry": "Au", "relative_intensity": null, "raman_active": false, "kinetic_energy": "O 80%, Al 19%", "motion": "stretches Al–O"}, {"frequency_cm-1": 481, "symmetry": "B3u (∥ a)", "relative_intensity": 0, "raman_active": false, "kinetic_energy": "O 73%, Al 23%"}, {"frequency_cm-1": 489, "symmetry": "B1g", "relative_intensity": null, "raman_active": true, "kinetic_energy": "Al 74%, N 20%"}, {"frequency_cm-1": 493, "symmetry": "B2u (∥ b)", "relative_intensity": 63, "raman_active": false, "kinetic_energy": "O 71%, Al 29%", "motion": "stretches Al–O"}, {"frequency_cm-1": 517, "symmetry": "B2g", "relative_intensity": null, "raman_active": true, "kinetic_energy": "Al 79%"}, {"frequency_cm-1": 526, "symmetry": "B1u (∥ c)", "relative_intensity": 38, "raman_active": false, "kinetic_energy": "O 70%, Al 25%"}, {"frequency_cm-1": 528, "symmetry": "B3u (∥ a)", "relative_intensity": 21, "raman_active": false, "kinetic_energy": "O 56%, Al 41%"}, {"frequency_cm-1": 535, "symmetry": "B3g", "relative_intensity": null, "raman_active": true, "kinetic_energy": "O 99%", "motion": "stretches Al–O"}, {"frequency_cm-1": 537, "symmetry": "Ag", "relative_intensity": null, "raman_active": true, "kinetic_energy": "O 49%, Al 47%"}, {"frequency_cm-1": 539, "symmetry": "Au", "relative_intensity": null, "raman_active": false, "kinetic_energy": "O 67%, Al 32%"}, {"frequency_cm-1": 543, "symmetry": "B3u (∥ a)", "relative_intensity": 4, "raman_active": false, "kinetic_energy": "Al 50%, O 39%", "motion": "stretches Al–O"}, {"frequency_cm-1": 562, "symmetry": "B2g", "relative_intensity": null, "raman_active": true, "kinetic_energy": "O 83%"}, {"frequency_cm-1": 593, "symmetry": "B3g", "relative_intensity": null, "raman_active": true, "kinetic_energy": "O 53%, Al 38%", "motion": "stretches Al–O"}, {"frequency_cm-1": 598, "symmetry": "Ag", "relative_intensity": null, "raman_active": true, "kinetic_energy": "O 55%, Al 37%", "motion": "stretches Al–O"}, {"frequency_cm-1": 604, "symmetry": "B2u (∥ b)", "relative_intensity": 0, "raman_active": false, "kinetic_energy": "Al 97%"}, {"frequency_cm-1": 606, "symmetry": "B2g", "relative_intensity": null, "raman_active": true, "kinetic_energy": "O 63%, Al 30%", "motion": "stretches Al–O"}, {"frequency_cm-1": 611, "symmetry": "B1u (∥ c)", "relative_intensity": 24, "raman_active": false, "kinetic_energy": "O 72%, Al 28%", "motion": "stretches Al–O"}, {"frequency_cm-1": 612, "symmetry": "B1g", "relative_intensity": null, "raman_active": true, "kinetic_energy": "O 83%, Al 16%", "motion": "stretches Al–O"}, {"frequency_cm-1": 613, "symmetry": "B2u (∥ b)", "relative_intensity": 73, "raman_active": false, "kinetic_energy": "O 77%, Al 21%", "motion": "stretches Al–O"}, {"frequency_cm-1": 616, "symmetry": "Au", "relative_intensity": null, "raman_active": false, "kinetic_energy": "O 83%, Al 17%", "motion": "stretches Al–O"}, {"frequency_cm-1": 617, "symmetry": "B1u (∥ c)", "relative_intensity": 7, "raman_active": false, "kinetic_energy": "Al 86%"}, {"frequency_cm-1": 635, "symmetry": "B3u (∥ a)", "relative_intensity": 0, "raman_active": false, "kinetic_energy": "Al 94%"}, {"frequency_cm-1": 640, "symmetry": "B2g", "relative_intensity": null, "raman_active": true, "kinetic_energy": "O 65%, Al 27%", "motion": "stretches Al–O"}, {"frequency_cm-1": 642, "symmetry": "B1u (∥ c)", "relative_intensity": 15, "raman_active": false, "kinetic_energy": "Al 52%, O 41%", "motion": "stretches Al–O"}, {"frequency_cm-1": 659, "symmetry": "B3u (∥ a)", "relative_intensity": 31, "raman_active": false, "kinetic_energy": "O 74%, Al 21%", "motion": "stretches Al–O"}, {"frequency_cm-1": 685, "symmetry": "B1u (∥ c)", "relative_intensity": 2, "raman_active": false, "kinetic_energy": "Al 48%, O 29%, N 23%"}, {"frequency_cm-1": 691, "symmetry": "B2u (∥ b)", "relative_intensity": 14, "raman_active": false, "kinetic_energy": "N 72%, Al 19%", "motion": "stretches Al–N"}, {"frequency_cm-1": 696, "symmetry": "Ag", "relative_intensity": null, "raman_active": true, "kinetic_energy": "O 73%, Al 17%", "motion": "stretches Al–O"}, {"frequency_cm-1": 701, "symmetry": "Au", "relative_intensity": null, "raman_active": false, "kinetic_energy": "N 68%, O 17%, Al 15%", "motion": "stretches Al–N"}, {"frequency_cm-1": 711, "symmetry": "B1u (∥ c)", "relative_intensity": 8, "raman_active": false, "kinetic_energy": "O 55%, Al 43%"}, {"frequency_cm-1": 712, "symmetry": "B3g", "relative_intensity": null, "raman_active": true, "kinetic_energy": "N 57%, O 43%"}, {"frequency_cm-1": 719, "symmetry": "Ag", "relative_intensity": null, "raman_active": true, "kinetic_energy": "N 57%, O 38%", "motion": "stretches Al–N and Al–O"}, {"frequency_cm-1": 721, "symmetry": "B1u (∥ c)", "relative_intensity": 8, "raman_active": false, "kinetic_energy": "N 45%, Al 29%, O 26%", "motion": "stretches Al–N"}, {"frequency_cm-1": 723, "symmetry": "B2g", "relative_intensity": null, "raman_active": true, "kinetic_energy": "N 46%, O 46%"}, {"frequency_cm-1": 726, "symmetry": "B3u (∥ a)", "relative_intensity": 5, "raman_active": false, "kinetic_energy": "O 48%, N 41%"}, {"frequency_cm-1": 731, "symmetry": "B1g", "relative_intensity": null, "raman_active": true, "kinetic_energy": "N 60%, Al 21%, O 19%"}, {"frequency_cm-1": 767, "symmetry": "B3u (∥ a)", "relative_intensity": 22, "raman_active": false, "kinetic_energy": "O 35%, Al 35%, N 30%", "motion": "stretches Al–N and Al–O"}, {"frequency_cm-1": 792, "symmetry": "B2g", "relative_intensity": null, "raman_active": true, "kinetic_energy": "O 49%, Al 33%, N 18%", "motion": "stretches Al–O"}, {"frequency_cm-1": 880, "symmetry": "B1u (∥ c)", "relative_intensity": 14, "raman_active": false, "kinetic_energy": "N 80%", "motion": "stretches Al–N"}, {"frequency_cm-1": 887, "symmetry": "Ag", "relative_intensity": null, "raman_active": true, "kinetic_energy": "N 77%, O 15%", "motion": "stretches Al–N"}, {"frequency_cm-1": 906, "symmetry": "B2g", "relative_intensity": null, "raman_active": true, "kinetic_energy": "N 71%", "motion": "stretches Al–N"}, {"frequency_cm-1": 926, "symmetry": "B3u (∥ a)", "relative_intensity": 16, "raman_active": false, "kinetic_energy": "N 72%, Al 18%", "motion": "stretches Al–N"}]}, "ground_state": {"method": "r²SCAN", "program": "dft", "energy_above_hull_meV_per_atom": 54, "magnetic_order": "none"}, "notes_on_the_results": {"notes": ["The Born charges, as means over directions and each element's atoms, are 2.88 for Al, −2.12 for O and −2.29 for N."]}, "run_times": {"this_property": ["r²SCAN DFPT Γ-point phonons, permittivity and Born charges with their ground state (28 atoms, 36 k-points, further k-points of its own for the field's response): 41 s on 16 vCPUs (AMD EPYC)."]}}